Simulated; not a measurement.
{"formula": "Cr2CoRu", "space_group": "Pmmm", "property": "Mössbauer parameters", "of": {"nucleus": "99Ru"}, "method": {"name": "r²SCAN", "program": "dft", "known_error": "In our tests its isomer shifts missed 11 measured ones by 0.06 mm/s on average, of a range of 1.9."}, "notes": ["The parameters are for atoms at rest. Velocities are for the γ ray of 89.4 keV. The coupling is eQVzz, for the excited level's tabulated quadrupole moment Q of +231 mb (Stone, IAEA, INDC(NDS)-0833, 2021).", "The hyperfine field rests on the calculated magnetic order, leaves out its orbital and dipolar parts, which can be as large, and isn't given as a value. In our tests on two oxides, with parallel spins, it was 0.9 and 2.9 times the measured one.", "The isomer shift is against Ru metal, from the density at the nucleus by a straight line that is fitted to the measured shifts of 11 sites. Four of those are complex ions, which we calculated in salts of our own choice. We haven't compared this nucleus's calculated couplings with measured ones.", "The gradients are those of the magnetic state, whose order, uneven filling of the orbitals or slight distortion can give a site a gradient or an asymmetry that the structure's symmetry forbids.", "The remaining notes are on the crystal's structure and ground state.", "r²SCAN puts the magnetic metals Cr, Fe and Co too low in energy beside many of their compounds, so one that has been made can seem unstable, most of all where that element is among its competing phases.", "r²SCAN can give a metal moments that are too large, or that the real one lacks, and can choose the wrong order.", "r²SCAN's large moments on Cr made several metals' volumes over 5% too large in our tests."], "caution": "The crystal's structure or ground state is in some doubt; see the notes after the results.", "values": {"sites": {"Ru": {"isomer_shift_mm_per_s": 0.0, "quadrupole_coupling_mm_per_s": -0.22, "Vzz_1e21_V_per_m2": -2.82, "asymmetry": 0.34, "Vzz_axis": "along b", "contact_hyperfine_field_T": null}}}, "structure": {"cell": {"a": 2.965, "b": 4.102, "c": 4.209}, "sites": [["Cr", "1a", 0, 0, 0], ["Cr", "1f", 0.5, 0.5, 0], ["Co", "1d", 0.5, 0, 0.5], ["Ru", "1g", 0, 0.5, 0.5]], "relaxed_in": "r²SCAN", "starting_structure": "a calculated one from the Alexandria database"}, "ground_state": {"method": "r²SCAN", "program": "dft", "energy_above_hull_meV_per_atom": 159, "magnetic_order": "ferrimagnetic", "kind_of_order_is_decided_in_this_method": false}, "notes_on_the_results": {"notes": ["At Ru the calculation gives a contact hyperfine field of −28.7 T, counted as positive along the crystal's net spin moment.", "By Löwdin's projections, Ru's d orbitals hold 7.39 electrons, and dxy + dx²−y² − (dxz + dyz)/2 − dz² is −0.04, with z along the axis of Vzz. These counts move charge from anions to cations, so they compare only between sites with like neighbours, and to about 0.03 electron. A positive imbalance makes Vzz more positive, but uneven p orbitals, which aren't counted, often outweigh it.", "The remaining notes are on the crystal's structure and ground state.", "The crystal's relaxation moved far from the starting structure.", "The crystal's relaxation began in space group P4/mmm with 4 atoms in the primitive cell, and didn't keep that symmetry.", "The magnetic order is undecided, since the runs disagree on how the lowest states rank.", "The ground state leaves out spin–orbit coupling, which is strong on Ru, and can change or remove the moments, and with them the order and any gap."]}, "run_times": {"this_property": ["r²SCAN single point with electric field gradients, 2 runs (4 atoms, spin-polarised): 89 s (7,448 k-points) and 4.3 min (19,440 k-points) on 16 vCPUs (Intel Xeon).", "r²SCAN single point (4 atoms, 3,872 k-points, spin-polarised): 61 s on 16 vCPUs (Intel Xeon).", "Together these used 1.8 vCPU-hours."]}}